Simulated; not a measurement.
{"formula": "CeYb3S6", "space_group": "P2_1/m", "property": "magnetic moments under pressure", "method": {"name": "r²SCAN+rVV10, from cells of slightly less and more volume with the shape and atoms relaxed, at 0 K", "program": "dft", "known_error": "In our tests of r²SCAN on three strongly magnetic metals, the net moment's fall with pressure was within 12% of the measured one in two of them, but three times too small in YFe₂, and in 29 crystals whose d ln m/d ln V was 1 or more, another meta-GGA found no magnetic order in half, and typically differed by a factor of two in the rest."}, "notes": ["The values leave out spin–orbit coupling.", "The remaining notes are on the crystal's structure and ground state.", "r²SCAN leaves the 4f electron of trivalent Ce at the Fermi level, which can make an insulator a metal. A partly filled 4f shell has several states in r²SCAN, and a calculation can end in one that is up to 0.1 eV per atom above the lowest. r²SCAN binds trivalent Yb too weakly, by about 0.6 eV for each Yb atom beyond its usual error, and divalent YbCl₂ by 0.4, in our tests against measurement. It also puts Yb's filled 4f levels too high, which narrows the gap of a compound of divalent Yb or closes it.", "r²SCAN+rVV10 can give a metal moments that are too large, or that the real one lacks, and can choose the wrong order."], "caution": "Some of these results are doubtful; see the notes after them.", "values": {"log_moment_slope_with_log_volume": null, "hydrostatic_bulk_modulus_GPa": null}, "structure": {"cell": {"a": 11.171, "b": 3.939, "c": 10.859, "beta": 108.98}, "sites": [["Ce", "2e", 0.1972, 0.25, 0.051], ["Yb", "2e", 0, 0.25, 0.6773], ["Yb", "2e", 0.3355, 0.25, 0.443], ["Yb", "2e", 0.5866, 0.25, 0.1622], ["S", "2e", 0.1134, 0.25, 0.4795], ["S", "2e", 0.2495, 0.25, 0.8107], ["S", "2e", 0.5571, 0.25, 0.3932], ["S", "2e", 0.5975, 0.25, 0.9185], ["S", "2e", 0.7756, 0.25, 0.7416], ["S", "2e", 0.9605, 0.25, 0.111]], "relaxed_in": "r²SCAN+rVV10", "starting_structure": "a calculated one from the Materials Project"}, "ground_state": {"method": "r²SCAN+rVV10", "program": "dft", "energy_above_hull_meV_per_atom": 24, "magnetic_order": "ferrimagnetic", "kind_of_order_is_decided_in_this_method": false}, "notes_on_the_results": {"notes": ["Under pressure the energy jumps in a strained cell, as it does where the electrons end in another state, so no slope is given.", "Its elastic constants didn't settle whether the structure is mechanically stable, and these results are for it with its symmetry kept.", "The remaining notes are on the crystal's structure and ground state.", "The crystal's relaxation moved far from the starting structure.", "The magnetic order is undecided, since the runs disagree on how the lowest states rank.", "With an open 4f shell on Yb, the crystal may really have a gap: in our tests r²SCAN left none in NaYbS₂, to which HSE06 gave 2.2 eV."]}, "run_times": {"this_property": ["r²SCAN+rVV10 relaxation in a fixed cell, with its SCF unconverged, 9 runs (20 atoms, 210 k-points, spin-polarised): 8.4 to 12 min each on 16 vCPUs (AMD EPYC), summing to 89 min.", "r²SCAN+rVV10 relaxation in a fixed cell, 9 runs (20 atoms, 210 k-points, spin-polarised): from 55 min (6 steps) to 1.9 h (7 steps) on 32 vCPUs (AMD EPYC), summing to 11 h.", "Together these used 379 vCPU-hours."]}}